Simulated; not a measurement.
{"material": "amorphous Hf₈₄Al₁₆ oxynitride with 42% N", "family": "amorphous high-κ oxides", "design": {"base": "Hf", "second": "Al", "second_percent": 16, "third": null, "third_percent": 0, "fourth": null, "fourth_percent": 0, "nitrogen": 42}, "nominal_atomic_percent": {"Al": 6.19, "Hf": 32.47, "N": 25.76, "O": 35.58}, "method": "One cell of this glass, which learned potentials quenched from the melt and DFT then relaxed. One cell's values scatter about the glass's. Springs kept the hot anions from pairing. So fast a quench leaves more disorder than a real glass has, and the composition may really crystallise or unmix. VASP then calculated the cells in r²SCAN+rVV10 at one k-point, without spin. A cell counts as relaxed if no force is over 0.15 eV/Å. A learned potential proposes how the ions follow a strain or a field, and directions in which it slides are pinned. That can leave one cell's modulus a fifth too high. The moduli are Voigt's averages, an upper bound. Neighbours are counted within 1.32 times the cation's usual distance to its three nearest anions, and their means are over the cations. The mean bond length averages each kind of bond's median. The formation energy is from the elements' crystals and molecules, whose runs had their own cutoff and k-meshes, with no correction. The electrons' responses are plain r²SCAN's. The spectrum is of independent electrons on a finer mesh, with the empty bands raised by HSE06's shift. Tauc's line is fitted where α is 30,000 to 200,000 per cm, and no gap is given where it ends well below the cells' lowest transitions. The index is at 633 nm, from ε∞ in a finite field, with that spectrum's dispersion.", "check_against_measurements": {"summary": "Against measurements on dense films and bulk glasses of oxides and oxynitrides, this method's mean error, and its root-mean-square error in a change, were: density 1% low and 5% (45 cases); Young's modulus 18% low and 21% (29 cases); index 1% high and 3% (34 cases); dielectric constant κ 3% low and 37% (76 cases); Tauc gap 13% low and 23% (31 cases, and 1 with no value). Over amorphous materials of all sorts, they were 1% high and 2% for 50 bond lengths, and 1% high and 13% for 53 coordination numbers. No formation energy or thermal conductivity was compared.", "properties": {"density": {"bar": "met", "least_change_taken_as_resolved": "12%"}, "Young's modulus": {"bar": "missed, with an error in a change of 21% (23% among films), against a bar of 11% and 64% for predicting no change", "least_change_taken_as_resolved": "26%"}, "refractive index": {"bar": "missed, with an error in a change of 4.1% among films, against a bar of 3.5% and 19% for predicting no change", "least_change_taken_as_resolved": "7%"}, "dielectric constant κ": {"bar": "missed, with an error in a change of 37% (45% among films), against a bar of 15% and 90% for predicting no change", "least_change_taken_as_resolved": "57%"}, "Tauc gap": {"bar": "missed, with an error in a change of 23%, against a bar of 9% and 39% for predicting no change", "least_change_taken_as_resolved": "26%"}, "mean bond length": {"bar": "missed, with an error in a change of 2.7% among films, against a bar of 2% and 22% for predicting no change", "least_change_taken_as_resolved": "4%"}, "mean coordination number": {"bar": "missed, with an error in a change of 13% (15% among films), against a bar of 10% and 69% for predicting no change", "least_change_taken_as_resolved": "17%"}}}, "atoms_in_the_cell": {"Al": 6, "Hf": 33, "N": 26, "O": 36}, "density_g_per_cm3": 9.196, "youngs_modulus_gpa": 181.026, "mean_coordination": 5.59, "mean_bond_length_angstrom": 2.099, "formation_energy_ev_per_atom": -2.779, "bulk_modulus_gpa": 146.657, "shear_modulus_gpa": 69.933, "failures": [], "structure_from_the_learned_potential": {"cubic_cell_side_angstrom": 10.806, "positions_angstrom": {"Al": [[10.122, 2.053, 9.988], [3.987, 10.502, 0.756], [1.451, 9.798, 3.98], [4.181, 0.089, 3.538], [0.021, 9.852, 6.641], [0.614, 3.139, 1.763]], "Hf": [[6.226, 1.735, 10.034], [9.873, 5.891, 2.896], [9.948, 1.685, 4.093], [5.449, 8.819, 9.659], [4.651, 4.889, 9.565], [2.23, 1.393, 6.331], [0.751, 4.172, 7.989], [5.038, 5.022, 4.076], [1.217, 0.257, 1.38], [1.526, 6.876, 5.56], [8.166, 7.903, 1.204], [0.481, 8.179, 0.9], [1.85, 5.183, 0.11], [4.694, 6.518, 6.837], [2.148, 9.479, 9.372], [3.516, 7.797, 1.727], [5.328, 2.671, 6.703], [9.132, 9.799, 9.588], [6.181, 8.188, 4.317], [9.057, 9.556, 3.789], [10.39, 6.934, 8.604], [8.497, 1.702, 6.975], [7.806, 8.12, 7.247], [4.022, 9.677, 6.411], [7.991, 3.817, 1.171], [2.018, 3.89, 4.506], [6.785, 10.767, 1.864], [7.934, 4.321, 8.949], [8.054, 4.846, 5.95], [4.296, 2.797, 1.85], [7.009, 2.387, 3.885], [2.852, 2.284, 9.48], [5.894, 5.868, 1.295]], "N": [[1.895, 9.17, 2.308], [8.307, 6.16, 7.763], [4.577, 2.761, 10.541], [3.953, 5.784, 0.487], [10.034, 0.524, 5.888], [0.902, 2.592, 3.45], [7.3, 9.255, 8.822], [2.78, 10.723, 4.887], [0.651, 6.055, 7.068], [9.929, 7.928, 2.482], [8.251, 0.617, 3.394], [3.544, 8.816, 10.795], [5.437, 1.36, 2.992], [7.334, 8.919, 2.823], [9.052, 3.455, 10.315], [3.699, 1.561, 7.719], [6.896, 2.614, 8.216], [9.832, 8.792, 7.767], [5.996, 4.02, 2.431], [5.034, 6.878, 3.054], [2.62, 4.353, 9.041], [6.57, 4.721, 10.433], [5.622, 10.715, 10.74], [8.097, 5.896, 1.76], [6.296, 3.829, 5.215], [0.417, 9.971, 10.656]], "O": [[7.244, 1.857, 0.918], [5.186, 9.873, 4.745], [6.26, 6.318, 5.448], [4.876, 6.878, 8.789], [0.938, 5.639, 4.109], [1.174, 3.141, 6.262], [9.54, 7.765, 10.433], [9.391, 3.626, 7.499], [5.7, 8.356, 6.632], [9.015, 5.824, 4.669], [3.348, 5.586, 5.416], [0.792, 2.302, 9.019], [0.16, 5.243, 9.645], [5.084, 4.619, 7.509], [8.736, 2.886, 5.306], [6.272, 7.704, 0.401], [1.281, 7.656, 9.605], [10.723, 1.761, 0.863], [3.144, 7.912, 6.35], [0.091, 4.767, 1.506], [8.076, 8.686, 5.315], [6.719, 1.331, 5.915], [3.425, 4.15, 3.087], [1.594, 10.32, 7.425], [0.076, 10.718, 3.243], [2.628, 0.466, 10.472], [9.213, 0.916, 8.931], [8.337, 9.982, 0.638], [2.148, 3.274, 0.81], [3.157, 0.888, 2.021], [3.552, 2.673, 5.337], [4.041, 9.654, 8.392], [8.849, 3.215, 2.884], [1.752, 6.735, 1.433], [4.671, 9.66, 2.263], [0.589, 8.765, 5.203]]}}, "structure_relaxed_by_dft": {"cubic_cell_side_angstrom": 10.808, "positions_angstrom": {"Al": [[10.146, 2.03, 9.981], [3.992, 10.517, 0.727], [1.435, 9.798, 3.981], [4.167, 0.09, 3.537], [0.016, 9.847, 6.645], [0.64, 3.148, 1.742]], "Hf": [[6.301, 1.763, 10.075], [9.887, 5.881, 2.904], [9.952, 1.713, 4.088], [5.46, 8.807, 9.67], [4.664, 4.879, 9.562], [2.215, 1.404, 6.317], [0.744, 4.169, 7.987], [5.025, 5.016, 4.093], [1.221, 0.264, 1.395], [1.524, 6.889, 5.562], [8.168, 7.915, 1.217], [0.492, 8.17, 0.906], [1.857, 5.197, 0.08], [4.689, 6.528, 6.844], [2.148, 9.479, 9.358], [3.535, 7.811, 1.717], [5.321, 2.647, 6.693], [9.14, 9.797, 9.612], [6.193, 8.192, 4.335], [9.07, 9.571, 3.809], [10.376, 6.933, 8.61], [8.484, 1.683, 6.975], [7.802, 8.118, 7.24], [4.004, 9.7, 6.425], [8.049, 3.831, 1.176], [2.012, 3.909, 4.504], [6.764, 10.763, 1.895], [7.936, 4.326, 8.945], [8.053, 4.827, 5.956], [4.302, 2.797, 1.835], [7.004, 2.416, 3.836], [2.87, 2.27, 9.474], [5.907, 5.866, 1.312]], "N": [[1.889, 9.179, 2.304], [8.327, 6.166, 7.765], [4.601, 2.758, 10.528], [3.97, 5.785, 0.472], [10.023, 0.521, 5.894], [0.921, 2.601, 3.431], [7.306, 9.242, 8.828], [2.768, 10.732, 4.875], [0.65, 6.063, 7.075], [9.931, 7.92, 2.485], [8.262, 0.64, 3.381], [3.543, 8.824, 10.792], [5.416, 1.37, 3.023], [7.345, 8.943, 2.84], [9.033, 3.406, 10.29], [3.693, 1.52, 7.707], [6.89, 2.62, 8.204], [9.833, 8.792, 7.781], [6.008, 4.019, 2.455], [5.05, 6.878, 3.071], [2.627, 4.344, 9.036], [6.584, 4.696, 10.449], [5.641, 10.754, 10.743], [8.098, 5.905, 1.764], [6.287, 3.821, 5.221], [0.421, 9.983, 10.666]], "O": [[7.211, 1.906, 1.029], [5.153, 9.852, 4.727], [6.268, 6.314, 5.471], [4.89, 6.887, 8.791], [0.93, 5.654, 4.106], [1.158, 3.154, 6.249], [9.545, 7.78, 10.451], [9.382, 3.625, 7.489], [5.692, 8.373, 6.627], [9.011, 5.804, 4.672], [3.33, 5.59, 5.417], [0.801, 2.287, 9.004], [0.146, 5.233, 9.632], [5.085, 4.62, 7.504], [8.706, 2.869, 5.309], [6.259, 7.716, 0.443], [1.28, 7.654, 9.622], [10.735, 1.772, 0.857], [3.132, 7.923, 6.36], [0.081, 4.768, 1.479], [8.075, 8.692, 5.317], [6.708, 1.302, 5.942], [3.43, 4.133, 3.092], [1.609, 10.302, 7.411], [0.071, 10.74, 3.249], [2.627, 0.455, 10.464], [9.207, 0.907, 8.941], [8.307, 9.994, 0.639], [2.168, 3.286, 0.787], [3.167, 0.892, 1.991], [3.541, 2.672, 5.342], [4.05, 9.625, 8.406], [8.903, 3.258, 2.9], [1.777, 6.739, 1.421], [4.669, 9.674, 2.245], [0.564, 8.766, 5.195]]}}, "run_times": ["melt and quench on the learned potential PET-MAD-S 1.6 (with VASP's single points, to correct its pressure), 6 runs (98 to 101 atoms): 7,174 to 9,548 s each on 4 vCPUs (AMD EPYC).", "r²SCAN+rVV10 relaxation in VASP, 6 runs (98 to 101 atoms): 460 to 732 s each on 16 vCPUs (AMD EPYC, Intel Xeon).", "r²SCAN response to a field in VASP, 4 runs (98 to 101 atoms): 688 to 2,565 s each on 16 vCPUs (AMD EPYC, Intel Xeon).", "r²SCAN+rVV10 force constants in VASP, 4 runs (98 to 101 atoms): 487 to 987 s each on 16 vCPUs (AMD EPYC, Intel Xeon).", "r²SCAN+rVV10 elastic constants in VASP, 6 runs (98 to 101 atoms): 671 to 1,650 s each on 16 vCPUs (AMD EPYC, Intel Xeon).", "HSE06 levels in VASP, 4 runs (98 to 101 atoms): 124 to 354 s each on 16 vCPUs (AMD EPYC, Intel Xeon).", "r²SCAN optical spectrum in VASP, 4 runs (98 to 101 atoms): 292 to 603 s each on 16 vCPUs (AMD EPYC, Intel Xeon)."]}